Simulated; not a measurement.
{"formula": "Ta4VMo5", "space_group": "P4/mmm", "property": "relaxed structure and formation energy", "method": {"name": "r²SCAN", "program": "dft", "known_error": "On alloys and other crystals with few anions or none in our tests, it missed measured formation enthalpies by 0.05 eV per atom and volumes by 1.5% on average. Its competing phases and elements may have used any of our builds. Put on one zero, their energies agreed within 0.13 meV per atom in nine of ten, but about one magnetic run in fifty ended in another state."}, "notes": ["A learned potential took the relaxation's first steps, and DFT finished it. No distortion of lower symmetry was looked for, except any that an order of spins or orbitals brings, so the crystal may be unstable against one.", "The values with spin–orbit coupling rest on a further run, with no atom moved. All the others leave it out.", "The hull is built from a list of measured and predicted phases of these elements, in the same method. Most of those were relaxed by a learned potential and then loosely by DFT, which in a few left the potential's cell as it was.", "In our tests the cohesive energies of 22 transition metals missed by 0.4 eV per atom on average, and a compound carries its elements' errors in proportion.", "The states at the Fermi level are averaged over about 0.1 eV.", "A label such as Ta1 counts that element's sites, in the structure's order.", "The formation energy is relative to bcc Ta, bcc V and bcc Mo.", "Our list of phases has no other structure of this formula, so none was compared."], "values": {"formation_energy_eV_per_atom": -0.164, "energy_above_hull_meV_per_atom": 31, "cohesive_energy_eV_per_atom": 6.63, "band_gap_eV": 0.0, "states_at_fermi_level_per_eV_per_atom": 0.64, "unenhanced_sommerfeld_coefficient_mJ_per_K2_per_mol_of_atoms": 1.51, "density_g_per_cm3": 12.87, "volume_Å3_per_atom": 16.19, "magnetic_order": "none", "formation_energy_with_spin_orbit_eV_per_atom": -0.17, "band_gap_with_spin_orbit_eV": 0.0, "states_at_fermi_level_with_spin_orbit_per_eV_per_atom": 0.62, "dimensions_of_bonding": 3, "is_polar": false, "nearest_neighbours_Å": {"V–Mo": 2.7, "Ta–Mo": 2.77}, "neighbours": {"Ta1": "8 Mo (4 at 2.77 and 4 at 2.78 Å), 1 V at 3.11 Å and 5 Ta (4 at 3.19 and 1 at 3.23 Å)", "Ta2": "8 Mo (4 at 2.77 and 4 at 2.78 Å) and 6 Ta (4 at 3.19 and 2 at 3.23 Å)", "V": "8 Mo at 2.70 Å, 2 Ta at 3.11 Å and 4 V at 3.19 Å", "Mo1": "8 Ta at 2.77 Å and 6 Mo (4 at 3.19 and 2 at 3.24 Å)", "Mo2": "4 V at 2.70 Å, 4 Ta at 2.78 Å and 6 Mo (1 at 2.98, 4 at 3.19 and 1 at 3.23 Å)", "Mo3": "8 Ta (4 at 2.77 and 4 at 2.78 Å) and 6 Mo (4 at 3.19, 1 at 3.23 and 1 at 3.24 Å)"}, "lowest_mixture_of_other_formulas": [{"formula": "Ta2Mo3", "space_group": "I4/mmm", "share_of_atoms": 0.667, "formation_energy_eV_per_atom": -0.199, "structure_is_from": "Alexandria"}, {"formula": "Ta2V3Mo", "space_group": "R-3m", "share_of_atoms": 0.2, "formation_energy_eV_per_atom": -0.18, "structure_is_from": "Alexandria"}, {"formula": "TaMo", "space_group": "Pm-3m", "share_of_atoms": 0.133, "formation_energy_eV_per_atom": -0.199, "structure_is_from": "OQMD"}], "energy_above_that_mixture_meV_per_atom": 31}, "structure": {"cell": {"a": 3.189, "c": 15.921}, "sites": [["Ta", "2g", 0, 0, 0.1956], ["Ta", "2g", 0, 0, 0.3984], ["V", "1a", 0, 0, 0], ["Mo", "1d", 0.5, 0.5, 0.5], ["Mo", "2h", 0.5, 0.5, 0.0936], ["Mo", "2h", 0.5, 0.5, 0.2966]], "relaxed_in": "r²SCAN", "before_relaxation": {"source": "a calculated one from the Alexandria database", "space_group": "P4/mmm", "cell": {"a": 3.206, "c": 15.985}, "sites": [["Ta", "2g", 0, 0, 0.1955], ["Ta", "2g", 0, 0, 0.3983], ["V", "1a", 0, 0, 0], ["Mo", "1d", 0.5, 0.5, 0.5], ["Mo", "2h", 0.5, 0.5, 0.0935], ["Mo", "2h", 0.5, 0.5, 0.2964]]}}, "notes_on_the_results": {"notes": ["The relaxed crystal is itself among the listed phases, one from Alexandria.", "No lower state came from starting with parallel or opposed spins."]}, "run_times": {"relaxation_and_ground_state": ["The learned potential PET-OMat, first guess at the structure, which DFT may not use (10 atoms): 9 s on 4 vCPUs (Intel Xeon).", "r²SCAN single point, 6 runs (10 atoms): from 9 s (256 k-points, light settings) to 19 s (256 k-points, spin-polarised, light settings) on 4 vCPUs (AMD EPYC), summing to 90 s.", "r²SCAN single point, 4 runs (20 atoms, 128 k-points, spin-polarised, light settings): 7 to 17 s each on 16 vCPUs (AMD EPYC), summing to 53 s.", "r²SCAN relaxation, 2 runs (10 atoms, 4 steps): 8 s (256 k-points) and 11 s (512 k-points) on 16 vCPUs (AMD EPYC).", "r²SCAN single point with band energies (10 atoms, 288 k-points, bands at 162 k-points): 10 s on 16 vCPUs (AMD EPYC).", "r²SCAN single point with density of states (10 atoms, 162 k-points, 1,296-point k-mesh for the density of states): 22 s on 4 vCPUs (AMD EPYC).", "r²SCAN+SOC single point with density of states (10 atoms, 162 k-points, 1,296-point k-mesh for the density of states): 26 s on 16 vCPUs (AMD EPYC).", "Together these used 37 vCPU-minutes."]}}